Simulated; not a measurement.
{"formula": "K2Pt(CN)4Br2", "space_group": "P2_1/c", "property": "relaxed structure and formation energy", "method": {"name": "r²SCAN", "program": "dft", "known_error": "On compounds other than oxides and halides in our tests, it missed measured formation enthalpies by 0.06 eV per atom and volumes by 1.6% on average. Its competing phases and elements may have used any of our builds. Put on one zero, their energies agreed within 0.13 meV per atom in nine of ten, but about one magnetic run in fifty ended in another state."}, "notes": ["A learned potential took the relaxation's first steps, and DFT finished it. No distortion of lower symmetry was looked for, except any that an order of spins or orbitals brings, so the crystal may be unstable against one.", "The values with spin–orbit coupling rest on a further run, with no atom moved. All the others leave it out.", "The hull is built from a list of measured and predicted phases of these elements, in the same method. Most of those were relaxed by a learned potential and then loosely by DFT, which in a few left the potential's cell as it was.", "In our tests the cohesive energies of 22 transition metals missed by 0.4 eV per atom on average, and a compound carries its elements' errors in proportion.", "A label such as C1 counts that element's sites, in the structure's order.", "Our list of phases has no other structure of this formula, so none was compared.", "In our tests on compounds of Rh, Ir, Pd, Pt or Au with oxygen or a halogen, the gap in r²SCAN was typically 30 to 50% narrower than HSE06's, which may itself be too wide."], "values": {"formation_energy_eV_per_atom": -0.281, "energy_above_hull_meV_per_atom": 335, "cohesive_energy_eV_per_atom": 4.87, "band_gap_eV": 2.25, "gap_is_direct": true, "least_direct_gap_eV": 2.25, "density_g_per_cm3": 3.32, "volume_Å3_per_atom": 20.68, "magnetic_order": "none", "formation_energy_with_spin_orbit_eV_per_atom": -0.282, "band_gap_with_spin_orbit_eV": 2.21, "least_direct_gap_with_spin_orbit_eV": 2.21, "dimensions_of_bonding": 3, "is_polar": false, "nearest_neighbours_Å": {"C–N": 1.16, "Pt–C": 2.0, "Pt–Br": 2.51, "K–N": 2.86}, "neighbours": {"K": "6 N at 2.86 to 3.25 Å, 3 C (1 at 3.24, 1 at 3.27 and 1 at 3.32 Å) and 2 Br at 3.51 Å [1 more C at 3.56 Å]", "Pt": "4 C at 2.00 Å and 2 Br at 2.51 Å [PtC₄Br₂ octahedron]", "C1": "1 N at 1.16 Å, 1 Pt at 2.00 Å (N–C–Pt 176°) and 2 K at 3.24 and 3.32 Å", "C2": "1 N at 1.16 Å, 1 Pt at 2.00 Å (N–C–Pt 177°) and 1 K at 3.27 Å", "N1 and N2": "1 C at 1.16 Å and 3 K at 2.86 to 3.25 Å", "Br": "1 Pt at 2.51 Å and 2 K at 3.51 Å"}, "lowest_mixture_of_other_formulas": [{"formula": "N2", "space_group": "Pa-3", "share_of_atoms": 0.308, "formation_energy_eV_per_atom": -0.016, "structure_is_from": "the Materials Project"}, {"formula": "KBr", "space_group": "Fm-3m", "share_of_atoms": 0.308, "formation_energy_eV_per_atom": -1.988, "structure_is_from": "the Materials Project"}, {"formula": "C", "share_of_atoms": 0.308}, {"formula": "Pt", "share_of_atoms": 0.077}], "energy_above_that_mixture_meV_per_atom": 335}, "measured": ["Measured at an unlisted temperature: a = 7.160 Å, b = 8.991 Å, c = 8.679 Å and β = 106.85° (Zeitschrift für Naturforschung B 59, 567, 2004; COD 7222636). The relaxed volume is 0.6% larger. In the measured cell, the relaxed fractional coordinates put every atom within 0.04 Å of its measured place.", "Measured: volume 20.57 Å³/atom (diffraction)."], "structure": {"cell": {"a": 7.207, "b": 8.979, "c": 8.679, "beta": 106.76}, "sites": [["K", "4e", 0.4986, 0.2239, 0.6225], ["Pt", "2a", 0, 0, 0], ["C", "4e", 0.1959, 0.0468, 0.2099], ["C", "4e", 0.204, 0.0382, 0.8892], ["N", "4e", 0.3167, 0.073, 0.3275], ["N", "4e", 0.3284, 0.0606, 0.8324], ["Br", "4e", 0.1036, 0.7322, 0.0334]], "relaxed_in": "r²SCAN", "before_relaxation": {"source": "a measured one from the Crystallography Open Database", "space_group": "P2_1/c", "cell": {"a": 7.16, "b": 8.991, "c": 8.679, "beta": 106.85}, "sites": [["K", "4e", 0.4986, 0.2228, 0.6221], ["Pt", "2a", 0, 0, 0], ["C", "4e", 0.196, 0.0472, 0.2111], ["C", "4e", 0.2055, 0.0378, 0.8881], ["N", "4e", 0.3154, 0.0723, 0.3284], ["N", "4e", 0.3279, 0.0591, 0.8313], ["Br", "4e", 0.1006, 0.7349, 0.0327]]}}, "notes_on_the_results": {"notes": ["The formation energy is relative to bcc K, fcc Pt, graphite, N₂ molecules and solid Br₂.", "No moments survive from a start with parallel spins.", "The band gap is direct, at Γ. The valence bands are as high at the zone-boundary point k = (0.5, 0, 0), to within 0.01 eV. Here k is in the reciprocal axes of the conventional cell."]}, "run_times": {"relaxation_and_ground_state": ["r²SCAN single point, 2 runs (26 atoms): 8 s (20 k-points, spin-polarised) and 11 s (72 k-points) on 16 vCPUs (AMD EPYC).", "r²SCAN single point (26 atoms, 12 k-points): 15 s on 4 vCPUs (AMD EPYC).", "r²SCAN relaxation (26 atoms, 20 k-points, 6 steps): 9 s on 16 vCPUs (AMD EPYC).", "r²SCAN single point with band energies, 2 runs (26 atoms, 20 k-points): 10 s (bands at 24 k-points) and 16 s (bands at 70 k-points) on 16 vCPUs (AMD EPYC).", "r²SCAN+SOC single point with band energies (26 atoms, 12 k-points, bands at 12 k-points): 23 s on 16 vCPUs (AMD EPYC).", "Together these used 22 vCPU-minutes."]}}